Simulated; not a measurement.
{"formula": "Y4RuRh", "space_group": "I4_1/amd", "property": "Bader charges", "method": {"name": "r²SCAN, with Bader's analysis of the density", "program": "our DFT code", "known_error": "In our tests on over 100 crystals, our DFT code's and VASP's mean charges of an element differed by 0.01 e in the median, and by about 0.3 e at most, in perchlorates, where our DFT code's match a calculation with all the electrons."}, "notes": ["A Bader charge is not an oxidation state: in a salt it's usually smaller, and in an alloy it also counts how the atoms share the space.", "Our own script averages the atoms' charges, and gives any maximum of the density on a bond between two like atoms of a non-metal or metalloid to those atoms.", "Electrons between the atoms, as in an electride, count as an atom's unless the density has a maximum there."], "structure": {"origin_choice": 2, "cell": {"a": 6.767, "c": 13.531}, "sites": [["Y", "16f", 0.247, 0, 0], ["Ru", "4a", 0, 0.75, 0.125], ["Rh", "4b", 0, 0.25, 0.375]], "relaxed_in": "r²SCAN", "starting_structure": "a calculated one from the Alexandria database"}, "values": {"mean_charges_e": {"Y": 1.37, "Ru": -2.81, "Rh": -2.67}, "mean_basin_volumes_Å3": {"Y": 19.0, "Ru": 39.8, "Rh": 39.1}}, "ground_state": {"method": "r²SCAN", "program": "our DFT code", "energy_above_hull_meV_per_atom": 93, "magnetic_order": "none"}, "run_times": {"this_property": ["Our DFT code, r²SCAN single point with Bader charges (12 atoms, 288 k-points): 41 s on 4 vCPUs (Intel Xeon)."]}}